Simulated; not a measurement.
{"formula": "La8PdGa2", "space_group": "C2/m", "property": "orbital make-up of the electronic states", "method": {"name": "r²SCAN, with Löwdin's projections of the states", "program": "our DFT code", "known_error": "In our tests on 61 crystals, our DFT code and VASP agreed within 0.05 eV on a centre and 1 point on a share nine times in ten, but another choice of orbitals often changes a share by 10 to 60% of itself, and typically moves a centre by 0.1 eV, or by 0.3 for an early metal's d and 0.7 for a metal's p."}, "notes": ["Our DFT code projects the states on free atoms' orbitals, made orthogonal by Löwdin's method, and our own script averages over energy, so counts and shares are approximate.", "A shell's centre is the mean energy of the middle 80% of its filled states, over all its element's atoms, and its marks are the means around their 10% and 90% points. Its count includes its share of the bonds, so a formally empty shell has one too.", "Energies are from the Fermi level, and states are counted down to −12 eV, or −17 for La 5d, Ga 4s and Ga 4p. A shell may have gaps between its marks, so its centre is a mean and needn't be a level. Weight in a distant band can pull a mark far out, and the centre too.", "Densities of states are of both spins, and are converged to about 5%, except beside narrow peaks and in dips. Those at the Fermi level are averaged over about 0.1 eV, so beside a steep edge they take in its tail.", "The rest of the states lies in shells that aren't named, such as most elements' outer s, or in no orbital, as between the atoms. Most metals' empty p shells aren't projected on, so their neighbours' counts and shares take in part of that weight.", "The d shell of La is wide enough to take in part of the neighbours' states, so its weight in the filled states and at the Fermi level can be too high.", "The f shell of La is empty in the free atom, so its count is mixed in from other states, and its weight in the filled states and at the Fermi level depends much on the projection."], "values": {"filled_shells": {"La 5d": {"electrons_per_atom": 2.2, "centre_eV": -1.26, "lower_mark_eV": -3.8, "upper_mark_eV": -0.2}, "La 4f": {"electrons_per_atom": 0.1, "centre_eV": -0.98, "lower_mark_eV": -3.3, "upper_mark_eV": -0.2}, "Pd 4d": {"electrons_per_atom": 9.2, "centre_eV": -3.51, "lower_mark_eV": -3.7, "upper_mark_eV": -3.0}, "Ga 4s": {"electrons_per_atom": 1.2, "centre_eV": -5.88, "lower_mark_eV": -6.1, "upper_mark_eV": -5.4}, "Ga 4p": {"electrons_per_atom": 2.1, "centre_eV": -1.41, "lower_mark_eV": -2.1, "upper_mark_eV": -0.5}}, "states_at_the_fermi_level_per_eV_per_atom": 0.76, "mean_states_per_eV_per_atom_in_ranges_from_the_fermi_level": {"−1.5 to 0 eV": 1.02, "−0.3 to 0 eV": 0.92, "0 to 0.3 eV": 0.89, "0 to 1.5 eV": 1.46}, "shares_at_the_fermi_level_percent": {"La 5d": 73, "La 4f": 9, "Ga 4p": 5, "Pd 4d": 2, "Ga 4s": 1, "the rest": 11}, "states_at_the_fermi_level_per_eV_per_atom_of_its_element": {"La 5d": 0.76, "La 4f": 0.09, "Pd 4d": 0.15, "Ga 4s": 0.022, "Ga 4p": 0.23}}, "structure": {"cell": {"a": 19.479, "b": 5.158, "c": 6.934, "beta": 104.39}, "sites": [["La", "4i", 0.091, 0, 0.4534], ["La", "4i", 0.1584, 0, 0.9691], ["La", "4i", 0.289, 0, 0.7047], ["La", "4i", 0.4803, 0, 0.2108], ["Pd", "2a", 0, 0, 0], ["Ga", "4i", 0.3182, 0, 0.2712]], "relaxed_in": "r²SCAN", "starting_structure": "a calculated one from the Alexandria database"}, "ground_state": {"method": "r²SCAN", "program": "our DFT code", "energy_above_hull_meV_per_atom": 29, "magnetic_order": "none"}, "notes_on_the_results": {"notes": ["Within 1.5 eV of the Fermi level the density of states, per eV and atom and averaged over about 0.1 eV, is highest (2.50) at the upper end of that range. Within 1.5 eV of the Fermi level it is lowest (0.71) at the lower end of that range."]}, "run_times": {"this_property": ["Our DFT code, r²SCAN single point with density of states (11 atoms, 294 k-points, 1,690-point k-mesh for the density of states): 99 s on 16 vCPUs (AMD EPYC)."]}}